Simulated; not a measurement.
{"formula": "LiCl", "space_group": "Fm-3m", "property": "relaxed structure and ground state", "method": {"name": "LDA", "program": "dft", "in_general": "The crystal is relaxed with density functional theory in a plane-wave PAW code, using LDA, the local density approximation, with spin. DFT starts from a learned potential's guess (PET-MAD or PET-OMat) where that lies near the starting structure, and from the starting structure too where the guess goes far. A few collinear magnetic orders are tried wherever a moment survives, and the relaxation keeps the starting symmetry unless such an order lowers it. All this is at 0 K, for perfectly ordered crystals, without zero-point energy, spin–orbit coupling, a Hubbard U or long-range dispersion forces.", "caveats": ["Its PAW files were made for PBE, and in tests two programs' LDA formation energies typically differed by 0.01 eV per atom, and by 0.02 in oxides."]}, "structure": {"cell": {"a": 4.964}, "sites": [["Li", "4a", 0, 0, 0], ["Cl", "4b", 0.5, 0.5, 0.5]], "relaxed_in": "LDA", "starting_structure": "a measured one from the Crystallography Open Database", "before_relaxation": {"space_group": "Fm-3m", "cell": {"a": 5.143}, "sites": [["Li", "4a", 0, 0, 0], ["Cl", "4b", 0.5, 0.5, 0.5]]}}, "values": {"volume_Å3_per_atom": 15.29, "density_g_per_cm3": 2.3, "formation_energy_eV_per_atom": -2.036, "band_gap_eV": 6.48, "least_direct_gap_eV": 6.6, "magnetic_order": "none"}, "measured": ["Measured at an unlisted temperature: a = 5.143 Å (Physikalische Zeitschrift 24, 209, 1923; COD 1010326). Cells that old were often given in kX units, and so may be 0.2% too short. The relaxed volume is 10.1% smaller."], "notes_on_the_results": {"notes": ["Relaxed LiCl: space group Fm-3m, 2 atoms in the primitive cell, 15.29 Å³ per atom, 2.30 g/cm³", "Neighbours: Li has 6 Cl at 2.48 Å [LiCl₆ octahedron]. Cl has 6 Li at 2.48 Å. The shortest Li–Li distance is 3.51 Å.", "Formation energy: −2.036 eV per atom, from bcc Li (space group Im-3m) and Cl₂ molecules.", "Magnetism: no moments survive from a start with parallel spins.", "Band gap (LDA): 6.48 eV, indirect, from a point near k = (0.17, 0.17, 0) to L. The least direct gap is 6.60 eV, at Γ. Here k is in the reciprocal axes of the conventional cell."]}, "run_times": {"this_calculation": ["LDA single point, 2 runs (2 atoms): 2 s (7×7×7 k-mesh, spin-polarised) and 2 s (11×11×11 k-mesh) on 4 vCPUs (Intel Xeon).", "LDA relaxation (2 atoms, 7×7×7 k-mesh, 5 steps): 4 s on 4 vCPUs (Intel Xeon).", "LDA single point with band energies, 2 runs (2 atoms, 7×7×7 k-mesh): 1 s (bands at 12 k-points) and 2 s (bands at 74 k-points) on 4 vCPUs (Intel Xeon).", "Together these used 44 vCPU-seconds."]}}